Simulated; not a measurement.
{"formula": "BiTiRuO6", "space_group": "P312", "property": "lattice thermal conductivity", "of": {"temperature_K": 300}, "method": {"name": "the phonons' Boltzmann equation with three-phonon, four-phonon and isotope scattering but none by spins, and wave-like tunnelling between branches, on forces from r²SCAN", "program": "The DFT code, phono3py 4.13 and FourPhonon 1.3, with our own scripts for the force constants", "known_error": "In our test of r²SCAN near 300 K on 44 crystals that are bonded in three dimensions, it lay typically 13% above single crystals' measured values and 50% above polycrystals', and one in ten was off by a factor of 2. None of those was a metal or a magnet, or held hydrogen."}, "notes": ["The crystal is taken as perfectly ordered, and any mixing of its elements on one kind of site, as in a solid solution, would usually lower the conductivity, and greatly if their masses differ widely.", "The conductivity is a mean over directions, for the perfect lattice as it is at 0 K, whether or not that survives to this temperature.", "The force constants were fitted to the forces in 78 randomly displaced supercells, with Born charges found by perturbation theory with PBEsol+U, on the crystal as relaxed in that, with a U of 3.5 eV on Ru.", "The strongest bonds set the cubic forces' share, which says little of a loosely held atom.", "The carriers' medians are weighted by the heat that each mode carries, and that of the free path needn't be the product of the other two. These medians follow whichever modes still carry the heat, so more scattering can raise them.", "Branches are counted from the lowest at each wavevector.", "The phonons' mesh has 1,331 wavevectors, and a listed mode's share of the heat is that of all its equivalent wavevectors together. The modes nearest Γ also stand for the longer waves that the mesh misses, so their shares, and those of the lowest frequencies, depend on the mesh.", "Tunnelling between branches is in the conductivity, and is left out of the shares of the heat and of the medians.", "The heat capacity and the diffusivity too are the vibrations' alone.", "Wavevectors q are in the reciprocal axes of the conventional cell.", "The vibrations are calculated without spin–orbit coupling, which can shift them with such heavy atoms.", "The remaining notes are on the crystal's structure and ground state.", "With spin–orbit coupling a gap in r²SCAN is usually too narrow, so it needn't be nearer the real one than the gap without.", "The magnetic orders were compared without spin–orbit coupling, which is strong on Ru, and can change which is lowest.", "r²SCAN can choose the wrong magnetic order, or give one to a crystal that really has none."], "caution": "The crystal's structure or ground state is in some doubt; see the notes after the results.", "structure": {"cell": {"a": 5.147, "c": 4.957}, "sites": [["Bi", "1a", 0, 0, 0], ["Ti", "1d", "1/3", "2/3", 0.5], ["Ru", "1f", "2/3", "1/3", 0.5], ["O", "6l", 0.3692, 0.0012, 0.2837]], "relaxed_in": "r²SCAN", "starting_structure": "a calculated one, made by putting other elements into a structure from the Materials Project or the Crystallography Open Database and relaxing it with the learned potential PET-OMat"}, "values": {"conductivity_W_per_m_K": 2.7, "conductivity_by_axis_W_per_m_K": {"a": 2.8, "b": 2.8, "c": 2.3}, "isotopically_pure_conductivity_W_per_m_K": 2.7, "conductivity_in_100_nm_grains_W_per_m_K": 2.2, "conductivity_by_axis_within_one_100_nm_grain_W_per_m_K": {"a": 2.4, "b": 2.4, "c": 1.8}, "frequency_below_which_heat_is_carried_in_100_nm_grains_cm-1": {"50%": 81, "90%": 305}, "percent_of_heat_by_the_lowest_three_branches_in_100_nm_grains": 52, "lattice_thermal_diffusivity_mm2_per_s": 1.0, "isochoric_heat_capacity_MJ_per_m3_K": 2.55, "heat_carriers": {"median_free_path_nm": 7.2, "median_speed_km_per_s": 2.3, "median_lifetime_ps": 4.2, "percent_of_heat_capacity_that_carries_half_the_heat": 1.5}, "frequency_below_which_heat_is_carried_cm-1": {"50%": 61, "90%": 292}, "percent_of_heat_by_frequency_cm-1": {"0 to 50": 39, "50 to 100": 26, "100 to 150": 9, "150 to 200": 6, "200 to 250": 5, "250 to 300": 6, "300 to 350": 3, "350 to 400": 0, "400 to 450": 1, "over 450": 4}, "percent_of_heat_by_branch": {"1": 20, "2": 18, "3": 24, "4": 6, "5": 2, "6": 5, "7 to 27": 26}, "modes_that_carry_the_most_heat": [{"branch": 3, "at": "q = (1/11, 0, 0)", "equivalent_wavevectors": 6, "frequency_cm-1": 42, "speed_km_per_s": 5.8, "lifetime_ps": 15, "percent_of_heat": 6.7}, {"branch": 1, "at": "q = (1/11, 0, 1/11)", "equivalent_wavevectors": 12, "frequency_cm-1": 25, "speed_km_per_s": 2.6, "lifetime_ps": 42, "percent_of_heat": 6.5}, {"branch": 2, "at": "q = (1/11, 0, 1/11)", "equivalent_wavevectors": 12, "frequency_cm-1": 28, "speed_km_per_s": 3.1, "lifetime_ps": 20, "percent_of_heat": 4.5}, {"branch": 3, "at": "q = (1/11, 0, 1/11)", "equivalent_wavevectors": 12, "frequency_cm-1": 52, "speed_km_per_s": 5.0, "lifetime_ps": 7.2, "percent_of_heat": 4.1}, {"branch": 3, "at": "q = (0, 0, 1/11)", "equivalent_wavevectors": 2, "frequency_cm-1": 30, "speed_km_per_s": 4.8, "lifetime_ps": 31, "percent_of_heat": 3.2}, {"branch": 2, "at": "q = (1/11, 0, 0)", "equivalent_wavevectors": 6, "frequency_cm-1": 24, "speed_km_per_s": 3.4, "lifetime_ps": 18, "percent_of_heat": 2.8}, {"branch": 1, "at": "q = (1/11, 0, 2/11)", "equivalent_wavevectors": 12, "frequency_cm-1": 37, "speed_km_per_s": 2.4, "lifetime_ps": 18, "percent_of_heat": 1.8}, {"branch": 1, "at": "q = (1/11, 0, 0)", "equivalent_wavevectors": 6, "frequency_cm-1": 17, "speed_km_per_s": 2.2, "lifetime_ps": 27, "percent_of_heat": 1.8}], "heat_capacity_weighted_anharmonic_linewidth_percent_of_frequency": 3.5, "cubic_forces_at_classical_thermal_displacements_percent_of_harmonic": 15, "four_phonon_percent_of_heat_carrying_phonons_scattering": 15, "tunnelling_percent_of_conductivity": 16}, "ground_state": {"method": "r²SCAN", "program": "dft", "energy_above_hull_meV_per_atom": 0, "magnetic_order": "antiferromagnetic"}, "notes_on_the_results": {"notes": ["The forces are those of the antiferromagnetic state that was calculated, at 0 K. Its spins then have less symmetry than the crystal, so the fit averages the force constants over their domains, and misses the harmonic forces by 1.8%. Heat that the spins carry is left out, and so is their scattering of phonons. That scattering would lower the lattice's part, above all where the spins are disordered. In our test at 300 K, MnF₂, MnO and MnTe, and NiO and Fe₂O₃ with a U, came out at 0.7 to 1.4 times their measured conductivities, but Cr₂O₃ at 3.4 times.", "The conductivity would be 16% higher without four-phonon scattering, and unchanged in the relaxation-time approximation.", "Our own correction for the longest sound waves, which phono3py's mesh samples poorly, gives 10% of the conductivity.", "The grains' walls are taken to scatter every phonon. The conductivity in grains includes 0.43 W/(m K) of tunnelling, which was calculated again with the walls' scattering added to the modes' widths. The values by axis within one grain include tunnelling.", "Tunnelling isn't calculated again for the mean values without four-phonon scattering and with one isotope of each element, but is held at 0.43 W/(m K).", "By the fitted force constants, the lowest optical mode at Γ is 83 cm⁻¹, moving the atoms mostly along c, with 43% of its kinetic energy on Ru, 30% on Bi, 16% on O and 11% on Ti; and the lowest mode of the waves that double the cell, at L, is 46 cm⁻¹, moving the atoms mostly perpendicular to c, with 74% of its kinetic energy on Bi. A mode can be low because its atoms are heavy, so these shares needn't show which atom is held most loosely.", "A separate calculation of its harmonic spectrum, by frozen waves, found no imaginary mode at its own wavevectors.", "The remaining notes are on the crystal's structure and ground state.", "Without a U, the gap in r²SCAN of a compound with moments on an open d shell can be several times too narrow."]}, "run_times": {"this_property": ["Drawing of randomly displaced supercells: 1 s on 4 vCPUs (AMD EPYC).", "r²SCAN single point, 82 runs (spin-polarised): from 16 s (54 atoms, 2×2×2 k-mesh) to 98 s (90 atoms, 18 k-points) on 16 vCPUs (AMD EPYC), summing to 53 min.", "PBEsol+U single point (18 atoms, 45 k-points, spin-polarised): 23 s on 4 vCPUs (AMD EPYC).", "PBEsol+U single point, 2 runs (18 atoms, spin-polarised): 19 s (192 k-points) and 27 s (180 k-points) on 16 vCPUs (AMD EPYC).", "PBEsol+U relaxation (18 atoms, 96 k-points, spin-polarised, 5 steps): 15 s on 16 vCPUs (AMD EPYC).", "PBEsol+U single point with band energies, 2 runs (18 atoms, 180 k-points, spin-polarised): 28 s (bands at 32 k-points) and 37 s (bands at 184 k-points) on 16 vCPUs (AMD EPYC).", "PBEsol+U DFPT permittivity and Born charges with their ground state (18 atoms, 180 k-points, further k-points of its own for the field's response, spin-polarised): 3.4 min on 16 vCPUs (AMD EPYC).", "phono3py and FourPhonon, phonon Boltzmann transport with three-phonon scattering and randomly sampled four-phonon processes, after a fit of force constants to given forces (9 atoms, 1,331 three-phonon q-points): 5.0 min on 16 vCPUs (AMD EPYC).", "Together these used 17 vCPU-hours."]}}